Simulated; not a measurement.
{"formula": "Sr2GeS4", "space_group": "Ama2", "property": "spin–orbit splittings at the band edges", "method": {"name": "r²SCAN with spin–orbit coupling", "program": "dft", "known_error": "In our tests on 11 semiconductors with no atom heavier than tellurium, r²SCAN's split-off energies were typically 5% under the measured ones (in Carrier and Wei, arXiv:cond-mat/0403409), while its gaps are usually too narrow, and its spin splittings have had only one test against measurement (Sakano et al., arXiv:1205.3005)."}, "notes": ["The bands, and so the gap, were made self-consistent with spin–orbit coupling, with no atom moved.", "Coordinates of k are in the reciprocal axes of the conventional cell.", "The remaining notes are on the crystal's structure and ground state.", "The gap in r²SCAN+rVV10 is typically 20 to 30% too narrow, by our tests."], "structure": {"cell": {"a": 9.811, "b": 10.161, "c": 7.133}, "sites": [["Sr", "4a", 0, 0, 0], ["Sr", "4b", 0.25, 0.188, 0.4507], ["Ge", "4b", 0.25, 0.2759, 0.9655], ["S", "4b", 0.25, 0.0816, 0.8195], ["S", "4b", 0.25, 0.4284, 0.7412], ["S", "8c", 0.0642, 0.2823, 0.1432]], "relaxed_in": "r²SCAN+rVV10", "starting_structure": "a calculated one from the Open Quantum Materials Database"}, "values": {"r²SCAN_gap_without_the_coupling_eV": 3.05, "r²SCAN_gap_with_the_coupling_eV": 3.05, "valence_top_at": "zone-boundary point k = (0, 1, 0)", "conduction_bottom_at": "zone-boundary point k = (0, 1, 0)", "valence_spin_splitting_meV": 0, "valence_spin_splitting_coefficient_α_eV_Å": "under 0.05", "conduction_spin_splitting_meV": 0, "conduction_spin_splitting_coefficient_α_eV_Å": "under 0.05"}, "ground_state": {"method": "r²SCAN+rVV10", "program": "dft", "energy_above_hull_meV_per_atom": 0, "magnetic_order": "none"}, "notes_on_the_results": {"notes": ["Without the coupling, neither edge is a threefold level that lies clear of the other bands, so no split-off energy is given.", "Spins at the valence edge: the band's two branches lie within 1 meV of each other. Near the zone-boundary point k = (0, 1, 0) they have no splitting that is linear in k, or one with a coefficient under 0.05 eV Å. The fit gives about 0.029, which is too small to be resolved here.", "Spins at the conduction edge: the band's two branches lie within 1 meV of each other. Near the zone-boundary point k = (0, 1, 0) they have no splitting that is linear in k, or one with a coefficient under 0.05 eV Å. The fit gives about 0.006, which is too small to be resolved here."]}, "run_times": {"this_property": ["r²SCAN single point, 2 runs (14 atoms): 12 s (32 k-points) and 18 s (108 k-points) on 4 vCPUs (AMD EPYC).", "r²SCAN single point with band energies (14 atoms, 32 k-points, bands at 54 k-points): 14 s on 16 vCPUs (AMD EPYC).", "r²SCAN single point with band energies (14 atoms, 32 k-points, bands at 4 k-points): 14 s on 4 vCPUs (AMD EPYC).", "r²SCAN+SOC single point with band energies (14 atoms, 32 k-points, with a search for the band edges over many further k-points): 49 s on 16 vCPUs (AMD EPYC).", "Together these used 20 vCPU-minutes."]}}